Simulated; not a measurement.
{"formula": "BaPdF5", "space_group": "P-1", "property": "band gap", "method": {"name": "HSE06, without phonons or spin–orbit coupling, but for the values that name the coupling", "program": "dft", "known_error": "We have no test on such crystals, and in our tests on nine compounds of Pd, Pt or Ir without moments, none an oxide, fluoride or chloride, HSE06 missed the measured gap by 0.3 eV on average, either way."}, "notes": ["Coordinates of k are in the reciprocal axes of the conventional cell."], "structure": {"cell": {"a": 4.837, "b": 5.243, "c": 9.15, "alpha": 94.94, "beta": 102, "gamma": 111.59}, "sites": [["Ba", "2i", 0.1953, 0.5022, 0.768], ["Pd", "1a", 0, 0, 0], ["Pd", "1f", 0.5, 0, 0.5], ["F", "2i", 0.1046, 0.7894, 0.5312], ["F", "2i", 0.2177, 0.4066, 0.0708], ["F", "2i", 0.2796, 0.0325, 0.8686], ["F", "2i", 0.3103, 0.0671, 0.3072], ["F", "2i", 0.4512, 0.6567, 0.3832]], "relaxed_in": "r²SCAN", "starting_structure": "a guess, made by putting other elements into another crystal's structure, and relaxing or resizing it with learned potentials"}, "values": {"band_gap_eV": 2.38, "gap_type": "indirect", "valence_top_at": "zone-boundary point k = (0, 0, 0.5)", "conduction_bottom_at": "zone-boundary point k = (0.5, −0.5, 0)", "least_direct_gap_eV": 2.44, "least_direct_gap_at": "zone-boundary point k = (0, 0.5, −0.5)", "band_gap_with_spin_orbit_eV": 2.32}, "ground_state": {"method": "r²SCAN", "program": "dft", "energy_above_hull_meV_per_atom": 2, "band_gap_eV": 1.24, "magnetic_order": "none"}, "notes_on_the_results": {"notes": ["The gap with spin–orbit coupling is HSE06's, less the 0.06 eV that the coupling takes from the gap in r²SCAN on this structure.", "The remaining notes are on the crystal's structure and ground state.", "An estimate puts this formula's other structure higher. It rests on a stored DFT result in the DFT code's r²SCAN+rVV10, shifted by a fit to the scale of the DFT code's r²SCAN. Only the shift depends on a structure that a learned potential relaxed."]}, "run_times": {"this_property": ["HSE06 single point with band energies (14 atoms, 90 k-points, bands at 10 k-points): 49 s on 16 vCPUs (AMD EPYC).", "r²SCAN+SOC single point with band energies (14 atoms, 48 k-points, with a search for the band edges over many further k-points): 19 s on 16 vCPUs (AMD EPYC).", "Together these used 18 vCPU-minutes.", "Of these, the runs added for a study of the band edges with spin–orbit coupling (methods run: r²SCAN+SOC) used 5.1 vCPU-minutes.", "A calculation may also rest on runs that weren't added for it."]}}